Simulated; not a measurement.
{"formula": "Nb2InC", "space_group": "R3m", "property": "orbital make-up of the electronic states", "method": {"name": "r²SCAN, with Löwdin's projections of the states", "program": "our DFT code", "known_error": "In our tests on 61 crystals, our DFT code and VASP agreed within 0.05 eV on a centre and 1 point on a share nine times in ten, but another choice of orbitals often changes a share by 10 to 60% of itself, and typically moves a centre by 0.1 eV, or by 0.3 for an early metal's d and 0.7 for a metal's p."}, "notes": ["Our DFT code projects the states on free atoms' orbitals, made orthogonal by Löwdin's method, and our own script averages over energy, so counts and shares are approximate.", "A shell's centre is the mean energy of the middle 80% of its filled states, over all its element's atoms, and its marks are the means around their 10% and 90% points. Its count includes its share of the bonds, so a formally empty shell has one too.", "Energies are from the Fermi level, and states are counted down to −17 eV. A shell may have gaps between its marks, so its centre is a mean and needn't be a level. Weight in a distant band can pull a mark far out, and the centre too.", "Densities of states are of both spins, and are converged to about 5%, except beside narrow peaks and in dips. Those at the Fermi level are averaged over about 0.1 eV, so beside a steep edge they take in its tail.", "The rest of the states lies in shells that aren't named, such as most elements' outer s, or in no orbital, as between the atoms. Most metals' empty p shells aren't projected on, so their neighbours' counts and shares take in part of that weight.", "These states are calculated without spin–orbit coupling, which would split In 5p."], "structure": {"cell": {"a": 3.162, "c": 21.845}, "sites": [["Nb", "3a", 0, 0, 0], ["Nb", "3a", 0, 0, 0.2225], ["In", "3a", 0, 0, 0.4441], ["C", "3a", 0, 0, 0.6113]], "relaxed_in": "r²SCAN", "starting_structure": "a calculated one from the Alexandria database"}, "values": {"filled_shells": {"Nb 4d": {"electrons_per_atom": 4.1, "centre_eV": -3.07, "lower_mark_eV": null, "upper_mark_eV": -0.6}, "In 5s": {"electrons_per_atom": 1.1, "centre_eV": -5.96, "lower_mark_eV": -8.8, "upper_mark_eV": -2.6}, "In 5p": {"electrons_per_atom": 2.1, "centre_eV": -3.29, "lower_mark_eV": null, "upper_mark_eV": -1.3}, "C 2p": {"electrons_per_atom": 3.1, "centre_eV": -4.71, "lower_mark_eV": -5.9, "upper_mark_eV": -3.4}}, "states_at_the_fermi_level_per_eV_per_atom": 0.45, "mean_states_per_eV_per_atom_in_ranges_from_the_fermi_level": {"−1.5 to 0 eV": 0.42, "−0.3 to 0 eV": 0.46, "0 to 0.3 eV": 0.36, "0 to 1.5 eV": 0.54}, "shares_at_the_fermi_level_percent": {"Nb 4d": 87, "In 5p": 6, "C 2p": 3, "the rest": 3}, "states_at_the_fermi_level_per_eV_per_atom_of_its_element": {"Nb 4d": 0.79, "In 5s": 0.008, "In 5p": 0.11, "C 2p": 0.057}}, "ground_state": {"method": "r²SCAN", "program": "our DFT code", "energy_above_hull_meV_per_atom": 0, "magnetic_order": "none"}, "notes_on_the_results": {"notes": ["Part of Nb 4d lies far down, among the s bands, which pull its lower mark down to −7.6 eV, so that isn't given as a value.", "Part of In 5p lies far down, among the s bands, which pull its lower mark down to −7.5 eV, so that isn't given as a value.", "Within 1.5 eV of the Fermi level the density of states, per eV and atom and averaged over about 0.1 eV, is highest (0.84) at +1.00 eV. Within 1.5 eV of the Fermi level it is lowest (0.27) at −0.45 eV."]}, "run_times": {"this_property": ["Our DFT code, r²SCAN single point with density of states (4 atoms, 13×13×13 k-mesh, 24×24×24 k-mesh for the density of states): 26 s on 16 vCPUs (AMD EPYC)."]}}